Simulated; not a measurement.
{"layers_of": "hfac", "formula": "C5HO2F6", "series": "Only the coverage changes.", "abbreviations": {"hfac": "hexafluoroacetylacetonate, C5HO2F6"}, "face": "Ir(211)", "about": "Part of a network of reactions for the thermal atomic layer deposition of Ir on itself. The slab was cut from the crystal at rev-vdW-DF2's lattice (a = 3.859 Å), and is 8.5 Å thick, with its lowest 50% of atoms held. It has (111) terraces three atoms wide, between (100) steps. In rev-vdW-DF2's tests of this slab with Cl, CO and an adatom, a finer k-mesh than the energies' moved an energy of adsorption by up to 0.008 eV (0.4%), a wider cell (where the site was the same) by 0.009 eV (0.5%), and more held layers by 0.02 eV (1.2%), where the percentages are of those energies' mean size.", "method": "Plane-wave PAW DFT in our DFT code. rev-vdW-DF2 made the structures and vibrations, from starts that learned potentials proposed, and r²SCAN+rVV10, optB88-vdW and RPBE are single points on those structures. optB88-vdW is close kin to rev-vdW-DF2, so their agreement shows little. RPBE has no dispersion, so it binds large fragments too weakly, to the slab and to each other. A star marks what is adsorbed. Energies are electronic, with no zero-point energy unless they say so. PET-MAD ran with D3 dispersion. The slab is Ir120, with its lowest 60 atoms held, in a cell of 1.82 nm² by 30 Å, with a dipole correction. Its k-mesh is 2×2 shifted for structures and 2×2 shifted for energies, which are extrapolated from a Gaussian smearing of 0.2 eV. Each energy had a search for lower electronic states. rev-vdW-DF2's also tested for a magnet, and the other methods have spin only where it found one. Each layer is the lowest that was found with every copy whole and touching the slab, and with no atom of the slab over about 1.8 Å from its site. It has to repeat with the cell, so an order that doesn't fit is missed. Copies may not come within bonding distance, of about 1.25 single bonds, except by metal, Si or B atoms, or as bare P. Nothing here tests a layer against breaking up, or against a compound of the film. The cell holds only a few copies, and some counts can't pack evenly in it. So where the binding jumps, and by how much, depends on the cell as well as on the ligand. ", "known_errors": ["Against 9 binding energies of H, O and small molecules on Ru, Rh and Ir, derived from measurements, the mean absolute error was 0.33 eV (29% of the mean size) in rev-vdW-DF2, 0.49 (43%) in r²SCAN+rVV10, 0.33 (29%) in optB88-vdW and 0.29 (25%) in RPBE. In rev-vdW-DF2, all of them were too strong. RPBE's error is mostly that of NH₃ and two alkanes, which it binds too weakly or not at all. In rev-vdW-DF2, 7 differences between them of over 0.2 eV (0.61 on average) were 25% off, and 100% had the right sign. So rev-vdW-DF2 missed our pass mark (0.2 eV and 25%, with differences under 50% off and 85% right in sign). Trends between faces are barely tested. No measured case had a halogen, a precursor or a large ligand, or was on Mo or a compound.", "Against the 7 densest layers seen in vacuum on Ru and Rh, the mean absolute error was 0.10 of a layer (17% of the mean size) in rev-vdW-DF2, 0.14 (23%) in r²SCAN+rVV10, 0.10 (17%) in optB88-vdW and 0.08 (14%) in RPBE. Ours end where one more molecule binds by under 30 kT, partly at assumed temperatures, and Cl's and Br's were 56% and 31% too dense in rev-vdW-DF2, though slow sticking may limit the measured ones. Against 2 measured falls of binding with coverage on Ru, the mean absolute error was 0.18 eV (41% of the mean size) in rev-vdW-DF2, 0.15 (34%) in r²SCAN+rVV10, 0.18 (40%) in optB88-vdW and 0.07 (16%) in RPBE. So rev-vdW-DF2 met our pass mark (20% in the layers, and 0.2 eV and 50% in the falls). No measured case was of a large ligand, or on Mo or a compound.", "For 42 random fragments and faces, a search twice as long from another seed differed by 0.010 eV a copy on average over 216 counts (4% of their mean change with coverage), and 0.24 at worst, where no atom of the slab had moved by over 0.8 Å. Where one had, it was 0.037 eV a copy on average over 69 counts (11% of their mean change with coverage), and 0.23 at worst.", "In 54 random cases with no spin in the narrower cells, VASP's r²SCAN+rVV10 gave the changes in a copy's mean energy with coverage within 0.011 eV of this program's on average (2.4% of their mean size), and 0.05 eV at worst."], "search": "At each count the learned potential PET-MAD began 48 to 112 relaxations, of ordered and random arrangements and of changes to the lowest. Another learned potential also ranked the lowest, with short anneals. DFT relaxed up to 5 of each count, and a lower one may exist.", "reaction": "2 H2O(g) + 5 CH4(g) + 6 HF(g) → hfac* + 14.5 H2(g)", "how_to_read": "A further copy's energy is the mean for those added since the row before. Structures have z from the clean slab's highest atom, and leave out H. Distances between copies leave out H.", "clean_face_in_rev-vdW-DF2": {"sides_Å": [[13.64, 0.0], [-2.73, 13.37]], "repeats_of_its_smallest_cell": 10, "work_function_eV": 5.53, "highest_atoms_Å": "Ir 2.46 10.25 -2.24; Ir 9.01 11.59 -2.24; Ir 3.00 7.58 -2.24; Ir 9.55 8.91 -2.24; Ir 3.55 4.90 -2.24; Ir 10.10 6.24 -2.24; Ir 4.10 2.23 -2.24; Ir 10.64 3.57 -2.24; Ir 1.91 12.92 -2.24; Ir 11.19 0.89 -2.24; Ir -2.19 10.69 -1.36; Ir 4.36 12.03 -1.36; Ir -1.64 8.02 -1.36; Ir 4.90 9.36 -1.36; Ir -1.10 5.35 -1.36; Ir 5.45 6.68 -1.36; Ir -0.55 2.67 -1.36; Ir 5.99 4.01 -1.36; Ir -0.01 0.00 -1.36; Ir 6.54 1.34 -1.36; Ir 0.25 9.80 -0.72; Ir 6.80 11.14 -0.72; Ir 0.80 7.13 -0.72; Ir 7.34 8.46 -0.72; Ir 1.34 4.45 -0.72; Ir 7.89 5.79 -0.72; Ir 1.89 1.78 -0.72; Ir 8.44 3.12 -0.72; Ir -0.30 12.47 -0.72; Ir 8.98 0.44 -0.72; Ir 2.08 11.56 0.00; Ir 8.62 12.90 0.00; Ir 2.62 8.89 0.00; Ir 9.17 10.23 0.00; Ir 3.17 6.22 0.00; Ir 9.72 7.55 0.00; Ir 3.71 3.54 0.00; Ir 10.26 4.88 0.00; Ir 4.26 0.87 0.00; Ir 10.81 2.21 0.00"}, "layers": [{"copies": 1, "per_nm²": 0.5, "each_further_copy_eV": {"rev-vdW-DF2": 7.69, "r²SCAN+rVV10": 8.01, "optB88-vdW": 7.41, "RPBE": 10.65, "range": "3.24 eV, 38% of their mean size (0.60 eV without RPBE)", "signs": "agree"}, "in_rev-vdW-DF2": {"copies_by_their_bonds": {"C to 1 Ir (×2); O to 1 Ir (×2)": 1}, "bonds_to_the_slab_Å": {"C–Ir": "2.11 to 2.12", "O–Ir": "2.01 to 2.08"}, "mean_bader_charge_e": -0.77, "work_function_eV": 5.68, "largest_move_of_a_slab_atom_Å": 0.08, "structure_Å": "O 2.73 11.09 1.92; C 3.14 9.79 1.90; C 2.11 8.73 2.09; C 2.36 7.42 2.66; O 2.93 6.45 2.10; C 1.74 7.11 4.04; F 1.82 8.18 4.85; F 2.33 6.07 4.63; F 0.43 6.82 3.86; C 4.52 9.64 2.55; F 5.39 10.57 2.11; F 5.06 8.42 2.34; F 4.40 9.80 3.90"}}, {"copies": 2, "per_nm²": 1.1, "each_further_copy_eV": {"rev-vdW-DF2": 7.61, "r²SCAN+rVV10": 7.93, "optB88-vdW": 7.29, "RPBE": 10.69, "range": "3.40 eV, 41% of their mean size (0.64 eV without RPBE)", "signs": "agree"}, "mean_of_all_copies_eV": {"rev-vdW-DF2": 7.65, "r²SCAN+rVV10": 7.97, "optB88-vdW": 7.35, "RPBE": 10.67}, "in_rev-vdW-DF2": {"copies_by_their_bonds": {"C to 1 Ir (×2); O to 1 Ir (×2)": 2}, "bonds_to_the_slab_Å": {"C–Ir": "2.11 to 2.12", "O–Ir": "2.01 to 2.08"}, "to_the_nearest_other_copy_Å": "3.26", "mean_bader_charge_e": -0.76, "work_function_eV": 5.82, "largest_move_of_a_slab_atom_Å": 0.08, "structure_Å": "O 9.81 9.75 1.92; C 10.22 8.46 1.90; C 9.19 7.40 2.09; C 9.43 6.08 2.65; O 10.02 5.11 2.10; C 8.79 5.77 4.02; F 9.27 4.65 4.57; F 8.98 6.80 4.88; F 7.45 5.62 3.84; C 11.59 8.31 2.57; F 12.46 9.25 2.13; F 11.47 8.47 3.91; F 12.15 7.10 2.35; O 2.77 11.09 1.91; C 3.18 9.80 1.89; C 2.14 8.74 2.10; C 2.41 7.43 2.67; O 2.97 6.45 2.10; C 1.91 7.11 4.09; F 1.26 8.16 4.64; F 2.96 6.80 4.88; F 1.07 6.05 4.08; C 4.56 9.64 2.54; F 5.42 10.58 2.12; F 5.10 8.42 2.31; F 4.43 9.77 3.89"}}, {"copies": 3, "per_nm²": 1.6, "each_further_copy_eV": {"rev-vdW-DF2": 8.14, "r²SCAN+rVV10": 8.45, "optB88-vdW": 7.69, "RPBE": 11.43, "range": "3.74 eV, 42% of their mean size (0.76 eV without RPBE)", "signs": "agree"}, "mean_of_all_copies_eV": {"rev-vdW-DF2": 7.81, "r²SCAN+rVV10": 8.13, "optB88-vdW": 7.46, "RPBE": 10.92}, "in_rev-vdW-DF2": {"copies_by_their_bonds": {"C to 1 Ir (×2); O to 1 Ir (×2)": 2, "C to 1 Ir (×2); O to 1 Ir": 1}, "bonds_to_the_slab_Å": {"C–Ir": "2.12 to 2.21", "O–Ir": "1.99 to 2.08"}, "to_the_nearest_other_copy_Å": "2.87 to 2.94", "mean_bader_charge_e": -0.72, "work_function_eV": 5.92, "largest_move_of_a_slab_atom_Å": 0.12, "structure_Å": "O 9.82 9.76 1.92; C 10.23 8.48 1.90; C 9.20 7.41 2.09; C 9.49 6.10 2.67; O 10.08 5.15 2.10; C 8.93 5.78 4.07; F 9.68 4.87 4.70; F 8.86 6.89 4.83; F 7.67 5.29 3.93; C 11.61 8.33 2.55; F 12.46 9.29 2.14; F 11.50 8.44 3.90; F 12.18 7.13 2.29; O 2.77 11.10 1.91; C 3.20 9.81 1.89; C 2.20 8.73 2.11; C 2.51 7.43 2.69; O 3.03 6.45 2.10; C 2.07 7.16 4.15; F 2.13 8.29 4.88; F 2.83 6.22 4.73; F 0.78 6.73 4.15; C 4.59 9.69 2.51; F 5.44 10.63 2.05; F 5.15 8.47 2.30; F 4.51 9.86 3.85; O 13.74 1.22 1.92; C 13.06 2.18 2.24; C 11.60 2.34 2.12; C 10.70 1.20 2.06; O 11.13 -0.07 1.98; C 9.36 1.29 2.81; F 8.45 0.43 2.30; F 8.82 2.53 2.78; F 9.55 0.95 4.11; C 13.76 3.41 2.91; F 15.09 3.29 2.93; F 13.32 3.55 4.18; F 13.45 4.56 2.24"}}, {"copies": 4, "per_nm²": 2.2, "each_further_copy_eV": {"rev-vdW-DF2": 8.42, "r²SCAN+rVV10": 8.75, "optB88-vdW": 8.03, "RPBE": 11.93, "range": "3.90 eV, 42% of their mean size (0.72 eV without RPBE)", "signs": "agree"}, "mean_of_all_copies_eV": {"rev-vdW-DF2": 7.97, "r²SCAN+rVV10": 8.28, "optB88-vdW": 7.61, "RPBE": 11.17}, "in_rev-vdW-DF2": {"copies_by_their_bonds": {"C to 1 Ir (×2); O to 1 Ir (×2)": 3, "C to 1 Ir (×2); O to 1 Ir": 1}, "bonds_to_the_slab_Å": {"C–Ir": "2.12 to 2.23", "O–Ir": "1.99 to 2.16"}, "to_the_nearest_other_copy_Å": "2.54 to 2.77", "mean_bader_charge_e": -0.68, "work_function_eV": 5.96, "largest_move_of_a_slab_atom_Å": 0.13, "structure_Å": "O 9.81 9.77 1.92; C 10.22 8.48 1.90; C 9.20 7.41 2.09; C 9.48 6.11 2.67; O 10.07 5.15 2.10; C 8.90 5.78 4.06; F 9.65 4.87 4.70; F 8.82 6.89 4.82; F 7.65 5.28 3.90; C 11.60 8.34 2.56; F 12.46 9.29 2.13; F 11.48 8.48 3.90; F 12.16 7.13 2.32; O 4.01 3.14 1.98; C 4.17 1.80 2.11; C 3.04 0.94 1.82; C 2.52 -0.34 2.27; O 2.03 -1.15 1.45; C 2.32 -0.71 3.75; F 3.24 -1.64 4.11; F 2.47 0.37 4.54; F 1.10 -1.23 3.95; C 5.24 1.47 3.14; F 6.40 2.08 2.81; F 4.87 1.93 4.36; F 5.45 0.14 3.23; O 2.76 11.07 1.92; C 3.20 9.79 1.91; C 2.19 8.70 2.11; C 2.51 7.40 2.70; O 3.02 6.43 2.10; C 2.08 7.13 4.15; F 2.23 8.24 4.91; F 2.78 6.13 4.70; F 0.76 6.80 4.17; C 4.59 9.67 2.53; F 5.44 10.60 2.04; F 5.14 8.45 2.35; F 4.51 9.87 3.87; O 13.75 1.33 2.09; C 13.03 2.28 2.33; C 11.59 2.37 2.14; C 10.76 1.18 2.07; O 11.26 -0.07 1.99; C 9.43 1.22 2.83; F 8.52 0.37 2.28; F 8.91 2.46 2.86; F 9.63 0.82 4.11; C 13.65 3.55 3.00; F 14.98 3.44 3.14; F 13.10 3.75 4.22; F 13.40 4.66 2.25"}}, {"copies": 5, "per_nm²": 2.7, "each_further_copy_eV": {"rev-vdW-DF2": 9.93, "r²SCAN+rVV10": 10.31, "optB88-vdW": 9.19, "RPBE": 13.34, "range": "4.15 eV, 39% of their mean size (1.12 eV without RPBE)", "signs": "agree"}, "mean_of_all_copies_eV": {"rev-vdW-DF2": 8.36, "r²SCAN+rVV10": 8.69, "optB88-vdW": 7.92, "RPBE": 11.61}, "in_rev-vdW-DF2": {"copies_by_their_bonds": {"C to 1 Ir (×2); O to 1 Ir (×2)": 2, "O to 1 Ir (×2)": 2, "C to 1 Ir (×2); O to 1 Ir": 1}, "bonds_to_the_slab_Å": {"C–Ir": "2.11 to 2.17", "O–Ir": "1.98 to 2.13"}, "to_the_nearest_other_copy_Å": "2.60 to 2.80", "mean_bader_charge_e": -0.64, "work_function_eV": 5.87, "largest_move_of_a_slab_atom_Å": 0.19, "structure_Å": "O 9.07 12.35 1.97; C 9.48 11.06 1.96; C 8.44 9.99 2.05; C 8.63 8.65 2.58; O 9.29 7.71 2.06; C 7.79 8.27 3.81; F 6.49 8.22 3.43; F 7.91 9.20 4.78; F 8.13 7.08 4.31; C 10.81 10.89 2.67; F 11.75 11.68 2.12; F 11.23 9.60 2.64; F 10.69 11.24 3.98; O 9.58 2.08 1.83; C 9.91 1.84 3.03; C 11.19 1.69 3.56; C 12.33 1.85 2.77; O 12.42 2.18 1.54; C 13.70 1.67 3.44; F 14.59 1.14 2.57; F 13.64 0.88 4.52; F 14.19 2.88 3.82; C 8.68 1.69 3.95; F 8.15 2.88 4.26; F 8.98 1.05 5.10; F 7.73 0.97 3.30; O 3.88 5.80 1.91; C 4.35 4.53 1.88; C 3.41 3.41 2.14; C 3.86 2.15 2.74; O 4.29 1.16 2.11; C 3.82 1.97 4.28; F 3.40 3.09 4.89; F 5.06 1.68 4.72; F 3.01 0.96 4.63; C 5.78 4.45 2.43; F 6.56 5.45 1.96; F 6.37 3.27 2.14; F 5.75 4.58 3.78; O -3.25 4.97 2.12; C -2.28 5.49 2.79; C -1.19 6.06 2.14; C 0.05 6.65 2.43; O 0.79 7.12 1.51; C 0.74 6.73 3.82; F 1.86 7.46 3.76; F 1.08 5.48 4.22; F -0.08 7.28 4.74; C -2.52 5.47 4.31; F -3.63 4.78 4.62; F -2.67 6.73 4.78; F -1.48 4.89 4.96; O 5.57 11.21 1.65; C 4.61 11.49 2.34; C 3.20 11.80 1.99; C 2.31 10.64 2.07; O 2.81 9.39 1.96; C 1.13 10.69 3.03; F 0.58 11.92 3.10; F 1.54 10.36 4.28; F 0.18 9.80 2.67; C 4.84 11.37 3.90; F 6.12 11.65 4.20; F 4.59 10.09 4.26; F 4.04 12.17 4.63"}}, {"copies": 6, "per_nm²": 3.3, "each_further_copy_eV": {"rev-vdW-DF2": 11.86, "r²SCAN+rVV10": 12.25, "optB88-vdW": 11.21, "RPBE": 15.4, "range": "4.19 eV, 33% of their mean size (1.04 eV without RPBE)", "signs": "agree"}, "mean_of_all_copies_eV": {"rev-vdW-DF2": 8.94, "r²SCAN+rVV10": 9.28, "optB88-vdW": 8.47, "RPBE": 12.24}, "in_rev-vdW-DF2": {"copies_by_their_bonds": {"O to 1 Ir (×2)": 2, "C to 1 Ir (×2); O to 1 Ir": 2, "C to 1 Ir (×2); O to 1 Ir (×2)": 1, "O to 1 Ir": 1}, "bonds_to_the_slab_Å": {"C–Ir": "2.10 to 2.18", "O–Ir": "1.98 to 2.16"}, "to_the_nearest_other_copy_Å": "2.56 to 2.66", "mean_bader_charge_e": -0.58, "work_function_eV": 6.43, "largest_move_of_a_slab_atom_Å": 0.19, "structure_Å": "O 10.23 4.94 2.12; C 11.21 5.43 2.79; C 12.29 6.01 2.14; C 13.59 6.43 2.43; O 14.37 6.91 1.55; C 14.26 6.28 3.81; F 15.59 6.14 3.66; F 13.83 5.18 4.46; F 14.02 7.35 4.58; C 10.95 5.34 4.31; F 9.63 5.37 4.56; F 11.53 6.36 4.97; F 11.43 4.18 4.82; O 9.32 12.47 1.89; C 9.73 11.18 1.88; C 8.73 10.11 2.08; C 9.07 8.85 2.74; O 9.49 7.82 2.15; C 8.99 8.79 4.29; F 8.45 9.92 4.77; F 10.24 8.68 4.77; F 8.27 7.75 4.71; C 11.12 11.01 2.49; F 12.03 11.85 1.94; F 11.58 9.75 2.37; F 11.07 11.31 3.81; O 4.13 5.93 1.78; C 4.47 4.62 1.88; C 3.41 3.67 2.16; C 3.45 2.46 3.02; O 3.26 1.33 2.63; C 3.63 2.65 4.57; F 4.86 2.23 4.92; F 3.48 3.94 4.93; F 2.73 1.91 5.23; C 5.90 4.40 2.37; F 6.75 5.33 1.87; F 5.97 4.51 3.71; F 6.36 3.18 2.03; O 2.78 13.91 1.64; C 2.83 12.57 1.85; C 1.56 11.89 2.09; C 1.09 10.78 2.98; O 0.70 9.70 2.61; C 0.84 11.20 4.48; F 0.11 10.27 5.10; F 0.16 12.37 4.52; F 2.00 11.37 5.14; C 4.19 12.14 2.41; F 5.17 13.00 2.04; F 4.58 10.92 1.98; F 4.18 12.10 3.76; O 3.13 8.66 2.06; C 3.86 8.57 3.13; C 3.28 8.58 4.38; C 3.95 8.44 5.66; O 5.14 8.55 5.92; C 2.99 8.04 6.83; F 2.57 6.76 6.65; F 1.88 8.83 6.86; F 3.60 8.12 8.02; C 5.38 8.38 3.00; F 5.74 8.30 1.69; F 5.80 7.26 3.60; F 6.07 9.42 3.52; O 9.49 2.03 1.91; C 9.86 1.73 3.09; C 11.16 1.57 3.55; C 12.27 1.92 2.80; O 12.34 2.28 1.58; C 13.63 1.90 3.50; F 14.39 2.93 3.04; F 14.28 0.76 3.24; F 13.52 2.03 4.84; C 8.77 1.62 4.18; F 8.92 2.63 5.07; F 8.95 0.46 4.86; F 7.53 1.66 3.71"}}, {"copies": 7, "per_nm²": 3.8, "each_further_copy_eV": {"rev-vdW-DF2": 14.05, "r²SCAN+rVV10": 14.6, "optB88-vdW": 13.42, "RPBE": 18.21, "range": "4.79 eV, 32% of their mean size (1.18 eV without RPBE)", "signs": "agree"}, "mean_of_all_copies_eV": {"rev-vdW-DF2": 9.67, "r²SCAN+rVV10": 10.04, "optB88-vdW": 9.18, "RPBE": 13.09}, "in_rev-vdW-DF2": {"copies_by_their_bonds": {"O to 1 Ir": 4, "C to 1 Ir (×2); O to 1 Ir (×2)": 1, "C to 1 Ir (×2); O to 2 Ir (×2)": 1, "C to 1 Ir; H to 1 Ir; O to 1 Ir (×2)": 1}, "bonds_to_the_slab_Å": {"C–Ir": "2.13 to 2.22", "H–Ir": "1.86", "O–Ir": "1.95 to 2.28"}, "to_the_nearest_other_copy_Å": "2.47 to 2.69", "mean_bader_charge_e": -0.6, "work_function_eV": 7.13, "largest_move_of_a_slab_atom_Å": 0.19, "structure_Å": "O 8.78 7.51 1.65; C 7.77 8.42 1.53; C 8.31 9.84 1.89; C 7.25 10.78 2.22; O 6.40 11.22 1.40; C 7.07 11.30 3.67; F 7.69 10.52 4.55; F 5.76 11.35 3.98; F 7.59 12.55 3.73; C 6.66 7.92 2.45; F 6.15 6.75 2.04; F 5.63 8.82 2.52; F 7.10 7.77 3.71; O 4.50 0.87 2.07; C 5.35 0.67 3.06; C 4.85 0.61 4.33; C 5.48 0.39 5.63; O 6.66 0.23 5.91; C 4.46 0.30 6.82; F 4.06 -0.99 6.96; F 3.35 1.05 6.61; F 5.02 0.69 7.97; C 6.82 0.59 2.64; F 7.09 1.65 1.81; F 7.05 -0.53 1.91; F 7.70 0.61 3.62; O 5.04 3.85 1.74; C 5.10 3.89 3.05; C 4.05 3.64 3.89; C 3.73 3.86 5.31; O 2.55 3.91 5.63; C 4.74 4.03 6.49; F 4.14 3.70 7.64; F 5.83 3.23 6.35; F 5.16 5.31 6.61; C 6.55 4.17 3.51; F 6.64 5.18 4.39; F 7.07 3.07 4.10; F 7.36 4.46 2.46; O 2.10 2.68 1.30; C 0.97 3.52 1.22; C -0.29 2.73 0.99; C -0.60 1.46 1.60; O -1.83 1.07 1.49; C 0.16 0.53 2.58; F -0.15 0.89 3.83; F 1.49 0.49 2.45; F -0.30 -0.74 2.39; C 0.77 4.31 2.53; F 1.77 5.15 2.81; F -0.38 5.02 2.46; F 0.65 3.44 3.56; O 10.31 5.18 2.10; C 10.13 4.77 3.33; C 9.93 5.53 4.45; C 9.86 6.97 4.61; O 10.13 7.84 3.80; C 9.36 7.39 6.04; F 9.23 8.72 6.13; F 10.23 6.96 6.98; F 8.15 6.82 6.30; C 10.25 3.25 3.58; F 9.79 2.85 4.77; F 9.60 2.53 2.63; F 11.57 2.90 3.52; O 3.45 6.78 2.04; C 3.20 7.79 2.76; C 2.87 9.06 2.16; C 2.32 10.25 2.73; O 2.12 11.29 2.03; C 1.93 10.50 4.21; F 3.00 10.95 4.89; F 1.44 9.40 4.80; F 0.98 11.45 4.27; C 3.48 7.50 4.26; F 4.45 6.57 4.34; F 3.92 8.59 4.91; F 2.39 7.01 4.87; O 13.16 10.01 1.33; C 12.80 9.42 2.46; C 12.29 10.20 3.46; C 12.02 9.97 4.88; O 12.24 9.00 5.58; C 11.40 11.23 5.57; F 12.20 12.32 5.40; F 11.22 11.04 6.88; F 10.19 11.53 5.02; C 12.96 7.91 2.54; F 14.17 7.54 1.99; F 12.02 7.31 1.78; F 12.93 7.40 3.76"}}], "denser_layers": "The search stopped once further copies bound over 3.5 eV more weakly than a lone one on PET-MAD. Beyond 5 in the cell further copies bind over 3.5 eV more weakly than a lone one in rev-vdW-DF2, so those rows are forced packings. A real layer may saturate well before that.", "whether_the_methods_agree_on_further_copies": {"margin_eV": 0.05, "on_each_member's_sign": {"agree": 7, "disagree": 0}, "on_each_pair's_order": {"agree": 20, "disagree": 0, "too_close_to_tell": 1}}, "run_times": ["a search for a fragment's layers with the learned potential PET-MAD (218 atoms): 7,757 s on 16 vCPUs (AMD EPYC).", "anneals by molecular dynamics, and relaxations with a learned potential, and not DFT, 7 runs (134 to 218 atoms): 125 to 145 s each on one shared H100.", "relaxations with a learned potential, and not DFT, 7 runs (134 to 218 atoms): 1 to 4 s each on one shared H100.", "rev-vdW-DF2 relaxation of a slab in our DFT code, 31 runs (120 to 218 atoms): 117 to 2,024 s each on 16 vCPUs (AMD EPYC, Intel Xeon).", "a run of our DFT code that needed more memory (134 atoms): 646 s on 16 vCPUs (AMD EPYC).", "rev-vdW-DF2 single point on a slab in our DFT code, with a search for lower electronic states (134 atoms): 475 s on 32 vCPUs (Intel Xeon).", "r²SCAN+rVV10 single point on a slab in our DFT code, with a search for lower electronic states, 8 runs (120 to 218 atoms): 256 to 808 s each on 16 vCPUs (AMD EPYC, Intel Xeon).", "optB88-vdW single point on a slab in our DFT code, with a search for lower electronic states, 8 runs (120 to 218 atoms): 85 to 342 s each on 16 vCPUs (AMD EPYC, Intel Xeon).", "RPBE single point on a slab in our DFT code, with a search for lower electronic states, 8 runs (120 to 218 atoms): 68 to 166 s each on 16 vCPUs (AMD EPYC).", "rev-vdW-DF2 single point on a slab in our DFT code, with a search for lower electronic states, 8 runs (120 to 218 atoms): 68 to 1,079 s each on 16 vCPUs (AMD EPYC)."]}